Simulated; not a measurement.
{"formula": "YCuOTe", "space_group": "P4/nmm", "property": "large polarons", "method": {"name": "r²SCAN, by Fröhlich's model and Feynman's solution of it, from the band masses, the Born charges and the vibrations at Γ", "program": "dft", "known_error": "In our tests on six simple semiconductors and halides, the electrons' coupling lay within 20% of the value that follows from measurements in five (listed by Devreese, arXiv:cond-mat/0004497) and was half of it in CuCl (whose measured phonon we took from memory), and holes, edges of d or f bands and compounds of Pb, Bi or Po weren't tested."}, "notes": ["Spin–orbit coupling is left out. Where an edge is made of the levels of Te, other than s levels, it can change that carrier's mass severalfold, and the other values change with the mass.", "Masses are in electron masses, at the polar phonons' energy from each band edge, and α is the Fröhlich coupling. The model leaves out short-range forces, which can trap a carrier whatever its α.", "Here k is in the reciprocal vectors of the cell that is given.", "The remaining notes are on the crystal's structure and ground state.", "r²SCAN puts Cu's and Ag's filled d levels too high, so such a compound's gap is typically 0.6 to 1.1 eV too narrow, and can close.", "With spin–orbit coupling a gap in r²SCAN is usually too narrow, so it needn't be nearer the real one than the gap without."], "values": {"electron_frohlich_coupling": 1.65, "electron_polaron_binding_meV": 57, "electron_polaron_mass_m_e": 1.5, "hole_frohlich_coupling": 1.42, "hole_polaron_binding_meV": 49, "hole_polaron_mass_m_e": 0.66, "mean_longitudinal_polar_phonon_meV": 34}, "structure": {"origin_choice": 2, "cell": {"a": 3.982, "c": 9.391}, "sites": [["Y", "2c", 0.25, 0.25, 0.3862], ["Cu", "2a", 0.75, 0.25, 0], ["O", "2b", 0.75, 0.25, 0.5], ["Te", "2c", 0.25, 0.25, 0.8141]], "relaxed_in": "r²SCAN", "starting_structure": "a calculated one from the Open Quantum Materials Database"}, "ground_state": {"method": "r²SCAN", "program": "dft", "energy_above_hull_meV_per_atom": 43, "magnetic_order": "none"}, "notes_on_the_results": {"notes": ["ε∞ is 7.96 and ε₀ is 18.4, and 1/ε∞ − 1/ε₀, as a mean over directions, is 0.0711. The longitudinal polar modes that screen most lie between 14 and 65 meV. One mean stands for them only roughly.", "Electrons, at a point near k = (0.42, 0.4, 0): the conductivity mass is 1.1, and α uses ⟨√m⟩² = 1.2. Summed over the polar modes, α is 1.65, and with a mean phonon of 34 meV the length √(ħ/2mω) is 9.8 Å. The polaron is bound by 57.0 meV, and its mass is 1.5. With the band's anisotropy, the coupling is taken to add to the polaron's mass as α = 1.83 would in a round band.", "Holes, at Γ: the conductivity mass is 0.48, and α uses ⟨√m⟩² = 0.88, over 2 bands. Summed over the polar modes, α is 1.42, and with a mean phonon of 34 meV the length √(ħ/2mω) is 11.3 Å. The polaron is bound by 49.5 meV, and its mass is 0.66. With the band's anisotropy, the coupling is taken to add to the polaron's mass as α = 1.70 would in a round band. By direction and band, the masses run from about 0.18 to 12 or more, so one mass stands for them only roughly."]}, "run_times": {"this_property": ["r²SCAN DFPT Γ-point phonons, permittivity and Born charges with their ground state (8 atoms, 100 k-points, 500-point k-mesh for the density and further k-points of its own for the field's response): 40 s on 16 vCPUs (AMD EPYC).", "r²SCAN single point with band energies, 3 runs (8 atoms, 64 k-points): from 6 s (bands at 1 k-point) to 17 s (bands at 197 k-points) on 4 vCPUs (AMD EPYC), summing to 32 s.", "Together these used 13 vCPU-minutes."]}}